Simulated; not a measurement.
{"formula": "CaTiO3", "space_group": "Pm-3m", "property": "relaxed structure and ground state", "method": {"name": "PBE+D3", "program": "dft", "in_general": "The crystal is relaxed with density functional theory in a plane-wave PAW code, using PBE+D3, with spin. That is PBE, a GGA functional, with the D3(BJ) correction for dispersion forces. DFT starts from a learned potential's guess (PET-MAD or PET-OMat) where that lies near the starting structure, and from the starting structure too where the guess goes far. A few collinear magnetic orders are tried wherever a moment survives, and the relaxation keeps the starting symmetry unless such an order lowers it. All this is at 0 K, for perfectly ordered crystals, without zero-point energy, spin–orbit coupling or a Hubbard U."}, "structure": {"cell": {"a": 3.856}, "sites": [["Ca", "1a", 0, 0, 0], ["Ti", "1b", 0.5, 0.5, 0.5], ["O", "3c", 0, 0.5, 0.5]], "relaxed_in": "PBE+D3", "starting_structure": "a calculated one from the Materials Project", "before_relaxation": {"space_group": "Pm-3m", "cell": {"a": 3.889}, "sites": [["Ca", "1a", 0, 0, 0], ["Ti", "1b", 0.5, 0.5, 0.5], ["O", "3c", 0, 0.5, 0.5]]}}, "values": {"volume_Å3_per_atom": 11.47, "density_g_per_cm3": 3.94, "formation_energy_eV_per_atom": -3.162, "band_gap_eV": 1.93, "least_direct_gap_eV": 2.37, "magnetic_order": "none"}, "notes_on_the_results": {"notes": ["Relaxed CaTiO₃: space group Pm-3m, 5 atoms in the primitive cell, 11.47 Å³ per atom, 3.94 g/cm³", "Neighbours: Ca has 12 O at 2.73 Å [CaO₁₂ cuboctahedron]. Ti has 6 O at 1.93 Å [TiO₆ octahedron]. O has 2 Ti at 1.93 Å (180° apart) and 4 Ca at 2.73 Å. The shortest Ca–Ti distance is 3.34 Å, Ca–Ca 3.86 Å and Ti–Ti 3.86 Å.", "Formation energy: −3.162 eV per atom, from fcc Ca (space group Fm-3m), ω-Ti (space group P6/mmm; PBE+D3 puts this form 15 meV per atom lower than hcp Ti) and O₂ molecules.", "Magnetism: no moments survive from a start with parallel spins.", "Band gap (PBE+D3): 1.93 eV, indirect, from R to Γ. The least direct gap is 2.37 eV, at Γ."], "on_the_method": {"caveats": ["At room temperature the crystal is orthorhombic, so a measurement may be of that form and not of this one."]}}, "run_times": {"this_calculation": ["PBE+D3 single point, 2 runs (5 atoms): 3 s (256 k-points, spin-polarised) and 4 s (686 k-points) on 4 vCPUs (Intel Xeon).", "PBE+D3 relaxation (5 atoms, 256 k-points, 5 steps): 3 s on 4 vCPUs (Intel Xeon).", "PBE+D3 single point with band energies, 2 runs (5 atoms, 256 k-points): 4 s (bands at 44 k-points) and 4 s (bands at 4 k-points) on 4 vCPUs (Intel Xeon).", "s-dftd3, D3 dispersion energies at several volumes (5 atoms): 1 s on 4 vCPUs (AMD EPYC).", "Together these used 76 vCPU-seconds."]}}